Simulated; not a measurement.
{"formula": "LaAu4Al4", "space_group": "P4_2/nmc", "property": "Mössbauer parameters", "of": {"nucleus": "197Au"}, "method": {"name": "r²SCAN", "program": "dft", "known_error": "Those of linear gold(I) were 11 to 38% too small, and those of square-planar gold(III) up to 1.9 mm/s off, most of all where the measured one is near zero."}, "notes": ["Spin–orbit coupling is left out, which can move the gradients at and beside Au. In our tests it moved some heavy elements' by next to nothing, and Bi's in Bi₂Se₃ by over half.", "The line was fitted to shifts from −1.47 to +2.45 mm/s, so one outside that range may be further off."], "structure": {"origin_choice": 2, "cell": {"a": 6.302, "c": 8.78}, "sites": [["La", "2a", 0.75, 0.25, 0.75], ["Au", "8g", 0.25, 0.031, 0.5631], ["Al", "8g", 0.25, 0.0213, 0.8561]], "relaxed_in": "r²SCAN", "starting_structure": "a calculated one from the Alexandria database"}, "values": {"sites": {"Au": {"isomer_shift_mm_per_s": null, "quadrupole_splitting_mm_per_s": -1.63, "Vzz_1e21_V_per_m2": -14.9, "asymmetry": 0.46, "Vzz_axis": "at 50° to its shortest bond (to Al)"}}}, "ground_state": {"method": "r²SCAN", "program": "dft", "energy_above_hull_meV_per_atom": 52, "magnetic_order": "none"}, "notes_on_the_results": {"notes": ["The parameters are for atoms at rest. Velocities are for the γ ray of 77.3 keV. The splitting has the sign of eQVzz, for the ground level's tabulated quadrupole moment Q of +547 mb (Stone, IAEA, INDC(NDS)-0833, 2021).", "At Au the isomer shift comes out as +4.45 mm/s.", "At Au, a coarser mesh of k-points changes the quadrupole splitting by 0.10 mm/s.", "By Löwdin's projections in the DFT code, Au's d orbitals hold 9.59 electrons, and dxy + dx²−y² − (dxz + dyz)/2 − dz² is +0.07, with z along the axis of Vzz. These counts move charge from anions to cations, so they compare only between sites with like neighbours, and to about 0.03 electron. A positive imbalance makes Vzz more positive, but uneven p orbitals, which aren't counted, often outweigh it.", "The isomer shift is against a source in Pt, from the density at the nucleus by a straight line that is fitted to the measured shifts of 12 sites. It misses those by nearly a fifth of their range, so the shift isn't given as a value."]}, "run_times": {"this_property": ["r²SCAN single point with electric field gradients (18 atoms, 490 k-points): 52 s on 4 vCPUs (Intel Xeon).", "r²SCAN single point with electric field gradients on a coarser k-mesh as a check (18 atoms, 256 k-points): 46 s on 4 vCPUs (Intel Xeon).", "r²SCAN single point (18 atoms, 256 k-points): 42 s on 4 vCPUs (AMD EPYC).", "Together these used 9.3 vCPU-minutes."]}}